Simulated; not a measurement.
{"formula": "MnNi2Ir", "space_group": "P4/mmm", "property": "plasma frequency and Fermi velocity", "method": {"name": "r²SCAN", "program": "The DFT code and BoltzTraP2 26.3.1", "known_error": "In our tests on 28 metals, its plasma frequencies missed the measured ones by 13% in the median and were mostly too high, most of all in the magnets Fe and FeSn, at 1.7 and 2.6 times the measured."}, "notes": ["BoltzTraP2 interpolated the bands from 900 irreducible k-points. The sums over the Fermi surface are at 300 K, without spin–orbit coupling. The plasma frequency is Drude's, unscreened. All electrons are taken to have one mean free path λ, which isn't calculated. Correlations that make electrons heavier are left out.", "These are the figures of the magnetic order that is given, and can change much with that order.", "The remaining notes are on the crystal's structure and ground state.", "r²SCAN can give a metal moments that are too large, or that the real one lacks, and can choose the wrong order."], "caution": "The crystal's structure or ground state is in some doubt; see the notes after the results.", "values": {"plasma_frequency_eV": 5.37, "rms_fermi_velocity_1e5_m_per_s": 3.88, "resistivity_times_mean_free_path_1e-16_ohm_m2": 7.48, "lowest_plasma_frequency_eV": 5.17, "highest_plasma_frequency_eV": 5.75, "resistivity_times_mean_free_path_along_best_axis_1e-16_ohm_m2": 6.59, "resistivity_times_mean_free_path_along_worst_axis_1e-16_ohm_m2": 8.01, "spin_polarisation_of_current_percent": 27}, "structure": {"cell": {"a": 3.638, "c": 3.667}, "sites": [["Mn", "1a", 0, 0, 0], ["Ni", "2e", 0, 0.5, 0.5], ["Ir", "1c", 0.5, 0.5, 0]], "relaxed_in": "r²SCAN", "starting_structure": "a calculated one from the Alexandria database"}, "ground_state": {"method": "r²SCAN", "program": "dft", "energy_above_hull_meV_per_atom": 65, "magnetic_order": "ferromagnetic", "kind_of_order_is_decided_in_this_method": false}, "notes_on_the_results": {"notes": ["The plasma frequency is 5.17 eV in the ab plane and 5.75 along c, with a root mean square of 5.37.", "The resistivity times λ is 8.01 × 10⁻¹⁶ Ω m² in the ab plane and 6.59 along c, with a harmonic mean of 7.48.", "The mean plasma frequency is 4.28 eV for the majority spin and 3.25 eV for the minority spin, which add in squares. In these sums the two spins have 0.56 and 0.33 states per eV and atom, with root-mean-square velocities of 3.89 and 3.86 × 10⁵ m/s. With one relaxation time, the current's spin polarisation is 27%, in favour of the majority spin.", "The remaining notes are on the crystal's structure and ground state.", "The magnetic order is undecided, since the lowest states are too close to rank with confidence."]}, "run_times": {"this_property": ["r²SCAN single point with band energies, 6 runs (4 atoms, 4,704 k-points, spin-polarised): from 12 s (bands at 150 k-points) to 24 s (bands at 450 k-points) on 16 vCPUs (Intel Xeon), summing to 1.8 min.", "BoltzTraP2, band interpolation and Boltzmann transport, 3 runs (4 atoms, 13 bands): from 16 s (150 irreducible k-points) to 21 s (900 irreducible k-points) on 4 vCPUs (Intel Xeon), summing to 56 s.", "Together these used 33 vCPU-minutes."]}}